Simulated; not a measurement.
{"formula": "TaSb3O8", "space_group": "P1", "property": "Bader charges", "method": {"name": "r²SCAN, with Bader's analysis of the density", "program": "our DFT code", "known_error": "In our tests on over 100 crystals, our DFT code's and VASP's mean charges of an element differed by 0.01 e in the median, and by about 0.3 e at most, in perchlorates, where our DFT code's match a calculation with all the electrons."}, "notes": ["Sites are numbered by element in the order of the structure's list, and are given only where an element's atoms differ by 0.05 e or more.", "A Bader charge is not an oxidation state: in a salt it's usually smaller, and in an alloy it also counts how the atoms share the space.", "Our own script averages the atoms' charges, and gives any maximum of the density on a bond between two like atoms of a non-metal or metalloid to those atoms.", "The values leave out spin–orbit coupling.", "The remaining notes are on the crystal's structure and ground state.", "The gap in r²SCAN is typically 20 to 30% too narrow, by our tests."], "structure": {"cell": {"a": 4.895, "b": 5.504, "c": 23.723, "alpha": 89.99, "beta": 90, "gamma": 90.07}, "sites": [["Ta", "1a", 0, 0, 0], ["Ta", "1a", -0.0015, 0.2592, 0.75], ["Ta", "1a", 0.0022, 0.2639, 0.2501], ["Ta", "1a", 0.508, 0.7591, 0.7502], ["Sb", "1a", 0.0024, 0.0033, 0.5001], ["Sb", "1a", 0.0441, 0.608, 0.3758], ["Sb", "1a", 0.0504, 0.6097, 0.8756], ["Sb", "1a", 0.4554, 0.1095, 0.8755], ["Sb", "1a", 0.4578, 0.1121, 0.3759], ["Sb", "1a", 0.4975, 0.5001, 0.0014], ["Sb", "1a", 0.5018, 0.5033, 0.5003], ["Sb", "1a", 0.5045, 0.7639, 0.2517], ["Sb", "1a", 0.5463, 0.1541, 0.6253], ["Sb", "1a", 0.5462, 0.1522, 0.1258], ["Sb", "1a", 0.9552, 0.6551, 0.1261], ["Sb", "1a", 0.9588, 0.6551, 0.6251], ["O", "1a", 0.1612, 0.9543, 0.4236], ["O", "1a", 0.164, 0.9526, 0.9242], ["O", "1a", 0.1703, 0.2863, 0.8295], ["O", "1a", 0.1684, 0.2859, 0.3299], ["O", "1a", 0.2055, 0.7149, 0.5292], ["O", "1a", 0.2113, 0.7143, 0.029], ["O", "1a", 0.2185, 0.9922, 0.2271], ["O", "1a", 0.2251, 0.0032, 0.7259], ["O", "1a", 0.2808, 0.5032, 0.7259], ["O", "1a", 0.2851, 0.4937, 0.2255], ["O", "1a", 0.2934, 0.213, 0.0278], ["O", "1a", 0.2984, 0.2148, 0.5292], ["O", "1a", 0.3348, 0.7864, 0.8291], ["O", "1a", 0.3351, 0.7849, 0.3304], ["O", "1a", 0.3422, 0.4539, 0.4239], ["O", "1a", 0.3414, 0.4514, 0.9237], ["O", "1a", 0.6631, 0.8127, 0.1742], ["O", "1a", 0.6636, 0.4827, 0.5795], ["O", "1a", 0.6652, 0.4799, 0.0802], ["O", "1a", 0.6706, 0.8157, 0.6737], ["O", "1a", 0.7099, 0.05, 0.2781], ["O", "1a", 0.7092, 0.7834, 0.4735], ["O", "1a", 0.7105, 0.0591, 0.778], ["O", "1a", 0.7157, 0.7715, 0.9755], ["O", "1a", 0.7848, 0.2726, 0.9772], ["O", "1a", 0.7946, 0.2834, 0.4736], ["O", "1a", 0.7895, 0.5488, 0.2793], ["O", "1a", 0.7954, 0.5588, 0.7779], ["O", "1a", 0.8358, 0.9791, 0.0801], ["O", "1a", 0.8348, 0.3153, 0.6738], ["O", "1a", 0.8408, 0.9826, 0.5794], ["O", "1a", 0.837, 0.3114, 0.1743]], "relaxed_in": "r²SCAN", "starting_structure": "a calculated one from the Materials Project"}, "values": {"mean_charges_e": {"Ta": 3.06, "Sb": 2.41, "O": -1.29}, "charges_of_unlike_sites_e": {"Sb1": 3.12, "Sb2": 2.04, "Sb3": 2.04, "Sb4": 2.04, "Sb5": 2.04, "Sb6": 3.15, "Sb7": 3.12, "Sb8": 3.15, "Sb9": 2.04, "Sb10": 2.04, "Sb11": 2.04, "Sb12": 2.04, "O1": -1.3, "O2": -1.29, "O3": -1.3, "O4": -1.3, "O5": -1.29, "O6": -1.29, "O7": -1.26, "O8": -1.24, "O9": -1.24, "O10": -1.27, "O11": -1.28, "O12": -1.29, "O13": -1.3, "O14": -1.3, "O15": -1.3, "O16": -1.31, "O17": -1.31, "O18": -1.3, "O19": -1.3, "O20": -1.3, "O21": -1.28, "O22": -1.28, "O23": -1.26, "O24": -1.27, "O25": -1.26, "O26": -1.28, "O27": -1.29, "O28": -1.26, "O29": -1.3, "O30": -1.3, "O31": -1.3, "O32": -1.29}, "mean_basin_volumes_Å3": {"Ta": 9.0, "Sb": 15.1, "O": 13.2}}, "ground_state": {"method": "r²SCAN", "program": "our DFT code", "energy_above_hull_meV_per_atom": 1, "magnetic_order": "none"}, "run_times": {"this_property": ["Our DFT code, r²SCAN single point with Bader charges (48 atoms, 60 k-points): 45 s on 16 vCPUs (AMD EPYC)."]}}